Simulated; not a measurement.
{"formula": "C20H15NO3", "space_group": "P-1", "property": "electric field gradients and quadrupole couplings", "method": {"name": "r²SCAN+rVV10", "program": "dft", "known_error": "In our tests on 74 crystals, 83 quadrupole couplings of various elements lay typically 10% from the measured ones, and within 25% four times in five, though small ones can be far off."}, "notes": ["The gradients are for atoms at rest. Vzz is the tensor's principal value of largest size. A coupling is the size of eQVzz/h, for the isotope's tabulated quadrupole moment Q (Stone, IAEA, INDC(NDS)-0833, 2021). A site's number counts its element's sites in the structure's order.", "Our tests had no ²H, and no ¹⁴N in a molecule. Where water or a CH₃, NH₃ or NH₄ group turns, a measured coupling is an average, and can be far smaller.", "The remaining notes are on the crystal's structure and ground state.", "In a crystal of molecules, the gap in r²SCAN+rVV10 was typically 35 to 45% narrower than by G₀W₀ in our tests."], "caution": "Some of these results are doubtful; see the notes after them.", "values": {"sites": {"C1": {"Vzz_1e21_V_per_m2": 2.13, "asymmetry": 0.04}, "C2": {"Vzz_1e21_V_per_m2": 2.5, "asymmetry": 0.14}, "C3": {"Vzz_1e21_V_per_m2": 2.1, "asymmetry": 0.78}, "C4": {"Vzz_1e21_V_per_m2": 3.02, "asymmetry": 0.11}, "C5": {"Vzz_1e21_V_per_m2": 3.12, "asymmetry": 0.21}, "C6": {"Vzz_1e21_V_per_m2": -3.34, "asymmetry": 0.33}, "C7": {"Vzz_1e21_V_per_m2": 2.86, "asymmetry": 0.23}, "C8": {"Vzz_1e21_V_per_m2": 2.62, "asymmetry": 0.36}, "C9": {"Vzz_1e21_V_per_m2": 2.95, "asymmetry": 0.32}, "C10": {"Vzz_1e21_V_per_m2": 2.7, "asymmetry": 0.74}, "C11": {"Vzz_1e21_V_per_m2": 2.72, "asymmetry": 0.18}, "C12": {"Vzz_1e21_V_per_m2": 3.85, "asymmetry": 0.09}, "C13": {"Vzz_1e21_V_per_m2": 2.69, "asymmetry": 0.74}, "C14": {"Vzz_1e21_V_per_m2": 2.38, "asymmetry": 0.31}, "C15": {"Vzz_1e21_V_per_m2": 2.7, "asymmetry": 0.2}, "C16": {"Vzz_1e21_V_per_m2": 2.53, "asymmetry": 0.39}, "C17": {"Vzz_1e21_V_per_m2": 3.73, "asymmetry": 0.83}, "C18": {"Vzz_1e21_V_per_m2": 2.85, "asymmetry": 0.38}, "C19": {"Vzz_1e21_V_per_m2": 3.27, "asymmetry": 0.19}, "C20": {"Vzz_1e21_V_per_m2": 3.08, "asymmetry": 0.2}, "H1": {"Vzz_1e21_V_per_m2": 2.88, "asymmetry": 0.06, "isotope": "2H", "quadrupole_coupling_size_MHz": 0.199, "highest_NQR_line_MHz": 0.152}, "H2": {"Vzz_1e21_V_per_m2": 2.95, "asymmetry": 0.06, "isotope": "2H", "quadrupole_coupling_size_MHz": 0.204, "highest_NQR_line_MHz": 0.156}, "H3": {"Vzz_1e21_V_per_m2": 2.91, "asymmetry": 0.06, "isotope": "2H", "quadrupole_coupling_size_MHz": 0.201, "highest_NQR_line_MHz": 0.154}, "H4": {"Vzz_1e21_V_per_m2": 2.88, "asymmetry": 0.06, "isotope": "2H", "quadrupole_coupling_size_MHz": 0.199, "highest_NQR_line_MHz": 0.152}, "H5": {"Vzz_1e21_V_per_m2": 2.86, "asymmetry": 0.07, "isotope": "2H", "quadrupole_coupling_size_MHz": 0.198, "highest_NQR_line_MHz": 0.152}, "H6": {"Vzz_1e21_V_per_m2": 2.87, "asymmetry": 0.07, "isotope": "2H", "quadrupole_coupling_size_MHz": 0.199, "highest_NQR_line_MHz": 0.152}, "H7": {"Vzz_1e21_V_per_m2": 2.83, "asymmetry": 0.07, "isotope": "2H", "quadrupole_coupling_size_MHz": 0.196, "highest_NQR_line_MHz": 0.15}, "H8": {"Vzz_1e21_V_per_m2": 2.76, "asymmetry": 0.05, "isotope": "2H", "quadrupole_coupling_size_MHz": 0.19, "highest_NQR_line_MHz": 0.145}, "H9": {"Vzz_1e21_V_per_m2": 2.84, "asymmetry": 0.07, "isotope": "2H", "quadrupole_coupling_size_MHz": 0.196, "highest_NQR_line_MHz": 0.151}, "H10": {"Vzz_1e21_V_per_m2": 2.9, "asymmetry": 0.07, "isotope": "2H", "quadrupole_coupling_size_MHz": 0.2, "highest_NQR_line_MHz": 0.154}, "H11": {"Vzz_1e21_V_per_m2": 2.9, "asymmetry": 0.06, "isotope": "2H", "quadrupole_coupling_size_MHz": 0.201, "highest_NQR_line_MHz": 0.154}, "H12": {"Vzz_1e21_V_per_m2": 1.94, "asymmetry": 0.18, "isotope": "2H", "quadrupole_coupling_size_MHz": 0.134, "highest_NQR_line_MHz": 0.107}, "H13": {"Vzz_1e21_V_per_m2": 2.79, "asymmetry": 0.07, "isotope": "2H", "quadrupole_coupling_size_MHz": 0.193, "highest_NQR_line_MHz": 0.148}, "H14": {"Vzz_1e21_V_per_m2": 2.88, "asymmetry": 0.06, "isotope": "2H", "quadrupole_coupling_size_MHz": 0.199, "highest_NQR_line_MHz": 0.152}, "H15": {"Vzz_1e21_V_per_m2": 2.28, "asymmetry": 0.17, "isotope": "2H", "quadrupole_coupling_size_MHz": 0.158, "highest_NQR_line_MHz": 0.125}, "O1": {"Vzz_1e21_V_per_m2": -12.9, "asymmetry": 0.41, "isotope": "17O", "quadrupole_coupling_size_MHz": 7.98, "highest_NQR_line_MHz": 2.32}, "O2": {"Vzz_1e21_V_per_m2": 14.3, "asymmetry": 0.43, "isotope": "17O", "quadrupole_coupling_size_MHz": 8.83, "highest_NQR_line_MHz": 2.56}, "O3": {"Vzz_1e21_V_per_m2": 12.5, "asymmetry": 0.19, "isotope": "17O", "quadrupole_coupling_size_MHz": 7.73, "highest_NQR_line_MHz": 2.3}, "N": {"Vzz_1e21_V_per_m2": -7.08, "asymmetry": 0.06, "Vzz_axis": "at 60° to its shortest bond (to C)", "isotope": "14N", "quadrupole_coupling_size_MHz": 3.5, "highest_NQR_line_MHz": 2.68}}}, "structure": {"cell": {"a": 6.837, "b": 9.074, "c": 12.739, "alpha": 73.58, "beta": 76.69, "gamma": 78.61}, "sites": [["C", "2i", 0.0408, 0.1793, 0.3244], ["C", "2i", 0.0373, 0.7443, 0.501], ["C", "2i", 0.0858, 0.8165, 0.5732], ["C", "2i", 0.1402, 0.3228, 0.4674], ["C", "2i", 0.1869, 0.4764, 0.8339], ["C", "2i", 0.2196, 0.2461, 0.2935], ["C", "2i", 0.1903, 0.4152, 0.7426], ["C", "2i", 0.2015, 0.381, 0.9371], ["C", "2i", 0.2075, 0.2585, 0.7566], ["C", "2i", 0.2207, 0.2179, 0.9545], ["C", "2i", 0.2232, 0.1556, 0.8623], ["C", "2i", 0.2441, -0.005, 0.8804], ["C", "2i", 0.2582, 0.9715, 0.0732], ["C", "2i", 0.2683, 0.3175, 0.3665], ["C", "2i", 0.2611, 0.8995, 0.9857], ["C", "2i", 0.2804, 0.8755, 0.1802], ["C", "2i", 0.2702, 0.893, 0.5429], ["C", "2i", 0.2847, 0.7352, 0.0091], ["C", "2i", 0.3009, 0.7177, 0.1992], ["C", "2i", 0.3034, 0.6462, 0.1134], ["H", "2i", 0.0002, 0.1223, 0.27], ["H", "2i", 0.1352, 0.743, 0.4214], ["H", "2i", 0.1798, 0.3799, 0.5221], ["H", "2i", 0.1713, 0.6012, 0.8208], ["H", "2i", 0.1761, 0.4947, 0.6624], ["H", "2i", 0.1987, 0.4271, 1.0073], ["H", "2i", 0.2087, 0.2087, 0.6884], ["H", "2i", 0.251, 0.9445, 0.8116], ["H", "2i", 0.2837, 0.929, 0.2458], ["H", "2i", 0.2919, 0.6827, 0.9415], ["H", "2i", 0.3194, 0.6451, 0.2809], ["H", "2i", 0.2956, 0.1973, 0.1472], ["H", "2i", 0.3235, 0.5206, 0.131], ["H", "2i", 0.4086, 0.3675, 0.3421], ["H", "2i", 0.4989, 0.9473, 0.4286], ["O", "2i", 0.3148, 0.9576, 0.6057], ["O", "2i", 0.3486, 0.2448, 0.1972], ["O", "2i", 0.3816, 0.8865, 0.4448], ["N", "2i", 0.2385, 0.1264, 0.0561]], "relaxed_in": "r²SCAN+rVV10", "starting_structure": "a measured one from the Crystallography Open Database"}, "ground_state": {"method": "r²SCAN+rVV10", "program": "dft", "energy_above_hull_meV_per_atom": 175, "magnetic_order": "none"}, "notes_on_the_results": {"notes": ["By Löwdin's projections, N's p orbital along the axis of Vzz holds 1.54 electrons, and the two across it 1.19 each on average. These counts move charge from anions to cations, so they compare only between sites with like neighbours, and to about 0.03 electron. In our tests such counts followed large changes of a gradient, but not always those of about 10%.", "Where the asymmetry is near 1, Vzz's sign and axis say little.", "The remaining notes are on the crystal's structure and ground state.", "Its volume ends 7% smaller than in the measured structure from which it began. The calculation leaves out thermal and zero-point expansion."]}, "run_times": {"this_property": ["r²SCAN+rVV10 single point with electric field gradients (78 atoms, 64 k-points): 39 s on 16 vCPUs (Intel Xeon).", "r²SCAN+rVV10 single point (78 atoms, 64 k-points): 43 s on 16 vCPUs (AMD EPYC).", "Together these used 22 vCPU-minutes."]}}